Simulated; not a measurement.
{"formula": "AlVO3", "space_group": "Pnma", "property": "Bader charges", "method": {"name": "r²SCAN+U (U = 1 eV on V), with Bader's analysis of the density", "program": "our DFT code", "known_error": "In our tests on over 100 crystals, our DFT code's and VASP's mean charges of an element differed by 0.01 e in the median, and by about 0.3 e at most, in perchlorates, where our DFT code's match a calculation with all the electrons."}, "notes": ["A Bader charge is not an oxidation state: in a salt it's usually smaller, and in an alloy it also counts how the atoms share the space.", "Our own script averages the atoms' charges, and gives any maximum of the density on a bond between two like atoms of a non-metal or metalloid to those atoms.", "The remaining notes are on the crystal's structure and ground state.", "In our tests on oxides, the gap in r²SCAN with a U missed measured ones by 0.5 eV on average, and was about as often too wide as too narrow.", "r²SCAN+U can choose the wrong magnetic order, or give one to a crystal that really has none."], "structure": {"cell": {"a": 5.159, "b": 6.901, "c": 4.992}, "sites": [["Al", "4a", 0, 0, 0], ["V", "4c", 0.0578, 0.25, 0.4908], ["O", "4c", 0.4349, 0.25, 0.3864], ["O", "8d", 0.1733, 0.5548, 0.3329]], "relaxed_in": "r²SCAN+U (U = 1 eV on V)", "starting_structure": "a calculated one from the Open Quantum Materials Database"}, "values": {"mean_charges_e": {"Al": 2.59, "V": 1.93, "O": -1.51}, "mean_basin_volumes_Å3": {"Al": 3.1, "V": 8.1, "O": 11.1}}, "ground_state": {"method": "r²SCAN+U", "program": "our DFT code", "energy_above_hull_meV_per_atom": 88, "magnetic_order": "ferromagnetic"}, "notes_on_the_results": {"notes": ["The remaining notes are on the crystal's structure and ground state.", "Another structure of this formula, one from the Materials Project in space group R-3, lies 65 meV per atom below the crystal.", "The gap depends on the magnetic order: on the k-points of the final runs in r²SCAN+U, an order with opposed spins at +5.8 meV per V has a gap about 0.3 eV wider than the given order's."]}, "run_times": {"this_property": ["Our DFT code, r²SCAN+U single point with Bader charges (20 atoms, 240 k-points, spin-polarised): 24 s on 16 vCPUs (AMD EPYC)."]}}